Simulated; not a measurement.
{"formula": "RuNb3(PO4)6", "space_group": "R3", "property": "Mössbauer parameters", "of": {"nucleus": "99Ru"}, "method": {"name": "r²SCAN", "program": "dft", "known_error": "In our tests its isomer shifts missed 11 measured ones by 0.06 mm/s on average, of a range of 1.9."}, "notes": ["The parameters are for atoms at rest. Velocities are for the γ ray of 89.4 keV. The coupling is eQVzz, for the excited level's tabulated quadrupole moment Q of +231 mb (Stone, IAEA, INDC(NDS)-0833, 2021).", "The hyperfine field rests on the calculated magnetic order, leaves out its orbital and dipolar parts, which can be as large, and isn't given as a value. In our tests on two oxides, with parallel spins, it was 0.9 and 2.9 times the measured one.", "The isomer shift is against Ru metal, from the density at the nucleus by a straight line that is fitted to the measured shifts of 11 sites. Four of those are complex ions, which we calculated in salts of our own choice. We haven't compared this nucleus's calculated couplings with measured ones.", "The gradients are those of the magnetic state, whose order, uneven filling of the orbitals or slight distortion can give a site a gradient or an asymmetry that the structure's symmetry forbids.", "The gradient at Ru depends on how its open d shell is filled, which spin–orbit coupling, left out here, can change. In our tests on four salts of Fe with nearly degenerate d orbitals, the splittings were mostly 1.6 to 3 times too large.", "The remaining notes are on the crystal's structure and ground state.", "r²SCAN can choose the wrong magnetic order, or give one to a crystal that really has none."], "caution": "The crystal's structure or ground state is in some doubt; see the notes after the results.", "structure": {"cell": {"a": 8.594, "c": 22.335}, "sites": [["Ru", "3a", 0, 0, 0.0022], ["Nb", "3a", 0, 0, 0.2174], ["Nb", "3a", 0, 0, 0.4993], ["Nb", "3a", 0, 0, 0.714], ["P", "9b", 0.005, 0.2806, 0.1055], ["P", "9b", 0.0049, 0.7183, 0.6084], ["O", "9b", 0.0055, 0.8185, 0.5511], ["O", "9b", 0.0045, 0.8158, 0.2666], ["O", "9b", 0.0574, 0.2156, 0.7606], ["O", "9b", 0.0716, 0.2184, 0.0538], ["O", "9b", 0.1461, 0.4788, 0.1172], ["O", "9b", 0.1585, 0.4737, 0.8302], ["O", "9b", 0.1799, 0.7188, 0.3278], ["O", "9b", 0.1862, 0.7374, 0.6161]], "relaxed_in": "r²SCAN", "starting_structure": "a guess, made by putting other elements into another crystal's structure, and relaxing or resizing it with learned potentials"}, "values": {"sites": {"Ru": {"isomer_shift_mm_per_s": -0.65, "quadrupole_coupling_mm_per_s": 1.5, "Vzz_1e21_V_per_m2": 19.4, "asymmetry": 0, "Vzz_axis": "along c", "contact_hyperfine_field_T": null}}}, "ground_state": {"method": "r²SCAN", "program": "dft", "energy_above_hull_meV_per_atom": 0, "magnetic_order": "ferromagnetic", "kind_of_order_is_decided_in_this_method": false}, "notes_on_the_results": {"notes": ["At Ru the calculation gives a contact hyperfine field of −23.6 T, counted as positive along the crystal's net spin moment.", "By Löwdin's projections, Ru's d orbitals hold 6.28 electrons, and dxy + dx²−y² − (dxz + dyz)/2 − dz² is +0.56, with z along the axis of Vzz. These counts move charge from anions to cations, so they compare only between sites with like neighbours, and to about 0.03 electron. A positive imbalance makes Vzz more positive, but uneven p orbitals, which aren't counted, often outweigh it.", "The remaining notes are on the crystal's structure and ground state.", "The magnetic order is undecided, since the lowest states are too close to rank with confidence. The spins lie 8.6 Å or more apart and hardly couple, so they would be paramagnetic at all but the lowest temperatures.", "Without a U, the gap in r²SCAN of a compound with moments on an open d shell can be several times too narrow.", "The ground state leaves out spin–orbit coupling, which is strong on Ru, and can change or remove the moments, and with them the order and any gap."]}, "run_times": {"this_property": ["r²SCAN single point with electric field gradients (34 atoms, 98 k-points, spin-polarised): 55 s on 16 vCPUs (AMD EPYC).", "r²SCAN single point (34 atoms, 98 k-points, spin-polarised): 54 s on 16 vCPUs (AMD EPYC).", "Together these used 29 vCPU-minutes."]}}